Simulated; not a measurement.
{"formula": "YBi(PO4)2", "space_group": "I-4m2", "property": "point defect", "of": {"defect": "Mg on Y's site"}, "method": {"name": "r²SCAN supercell at one k-point, searched from several starting structures in PBEsol, corrected for its size, and set against HSE06's band edges", "program": "VASP 6.6.1, with our DFT code for the band edges and the permittivity, and pydefect 0.10.1 for the correction", "known_error": "Twenty-four acceptors' levels were 0.26 eV from measured ones on average, and mostly too deep, and localised holes were up to 0.8 eV too deep; formation energies were 0.5 eV off for Schottky and Frenkel pairs, nearly all in halides, and a like calculation of neutral oxygen vacancies was 0.8 eV off."}, "notes": ["Charges from +1 to −1 were calculated, in a supercell of 72 atoms whose images lie 9.9 Å apart. There, at one mean-value k-point, away from Γ, VASP relaxed eight defect structures with PBEsol, and then, with r²SCAN, the best at each charge that the defect held. A relaxation stops, often at its first step in the second functional, once it is predicted to gain under 4 meV more in the first or 8 meV in the second, and that gain is counted. One that runs out of steps may have up to 50 meV left. The size correction (after Kumagai and Oba) uses a static permittivity of 13.4 to 16.6 by axis.", "Only the nearest neighbours are listed, so longer bonds may be left out. In such a compound of Bi, HSE06's gap may be too wide as well as too narrow, and the levels' depths err with it. The edges' error also passes into the formation energies of charged states, and of those with a shallow or localised carrier.", "The remaining notes are on the crystal's structure and ground state.", "With spin–orbit coupling a gap in r²SCAN is usually too narrow, so it needn't be nearer the real one than the gap without."], "caution": "Some of these results are doubtful; see the notes after them.", "values": {"host_band_gap_eV": 6.24, "stable_charges": [0, -1], "further_charges_may_be_stable": true, "transition_levels": [{"charges": "0/-1", "above_valence_band_eV": 0.87, "below_conduction_band_eV": 5.37, "kind": "hole localised at the defect"}], "formation_energy_with_fermi_level_at_valence_band_top_eV": {"0": 2.12, "-1": 2.99}, "formation_energy_with_fermi_level_in_mid_gap_eV": -0.13, "growth_for_these_energies": {"favours_the_defect": "most", "chemical_potentials_from_elements_at_0_K_eV": {"Mg": -5.52, "Y": -9.53}, "in_equilibrium_with": ["the phases into which the crystal would decompose, in its place", "O₂ gas at 1000 K and 1 bar", "solid YPO₄ from the Materials Project", "solid Mg₂P₂O₇ from the Materials Project"]}, "unpaired_electrons": {"0": 1, "-1": 0}, "capture_of_a_carrier": {"charge_before": 0, "captures": "electron", "zero_phonon_line_eV": 5.37, "relaxation_energy_eV": 1.26, "mean_phonon_energy_meV": 72, "huang_rhys_factor": 17.6, "classical_barrier_to_nonradiative_capture_eV": 3.34, "emission_peak_if_radiative_eV": 4.11, "emission_width_at_300_K_eV": 0.75}}, "structure": {"cell": {"a": 7.015, "c": 6.11}, "sites": [["Y", "2a", 0, 0, 0], ["Bi", "2c", 0, 0.5, 0.25], ["P", "2b", 0, 0, 0.5], ["P", "2d", 0, 0.5, 0.75], ["O", "8i", 0.1696, 0, 0.6606], ["O", "8i", 0.3247, 0, 0.0966]], "relaxed_in": "r²SCAN", "starting_structure": "a calculated one, made by putting other elements into a structure from the Materials Project or the Crystallography Open Database and relaxing it with the learned potential PET-OMat"}, "ground_state": {"method": "r²SCAN", "program": "our DFT code", "energy_above_hull_meV_per_atom": 22, "magnetic_order": "none"}, "notes_on_the_results": {"notes": ["Aligned by the mean electrostatic potential, HSE06's valence-band top lies 0.58 eV below r²SCAN's, and its conduction-band bottom 0.23 eV above r²SCAN's, whose gap is 5.43 eV with the supercell's settings. These values leave out spin–orbit coupling, which narrows the ground state's gap by 1.26 eV. Unless it is said below, a deep level stays put while those edges move, so its depth changes by that edge's shift.", "At the level (0/−1) the hole is localised on and around one O (one with 1 Bi, 1 Mg and 1 P neighbours). Its energy is taken from the orbital that it empties, in the distorted cell with that orbital filled, since r²SCAN would spread it out, and moves with the valence-band top from r²SCAN to HSE06. It isn't known whether the defect can turn positive, since no starting structure put a second hole into the first one's distortion.", "At a charge of −1, it has 8 O at 2.32 to 2.36 Å, where Y had 8 O at 2.35 to 2.39 Å. At a charge of 0 the defect has the localised hole. 50% of its orbital is on one O, with 30% on another O nearby. The first O's bond to P, of 1.53 Å, lengthens by 0.01 Å, its bond to Bi, of 2.30 Å, lengthens by 0.18 Å, and its bond to Mg, of 2.35 Å, lengthens by 0.39 Å. The O moves 0.20 Å relative to those neighbours.", "These energies put the crystal 22 meV per atom above its competing phases of other formulas, which is within the functional's error, so it is taken as level with them, which narrows the chemical potentials' range or fixes them.", "At a charge of 0 the defect can capture an electron from the conduction-band bottom, which frees 5.37 eV. The atoms then move, by 3.4 amu^½ Å in mass-weighted distance, and give 1.26 eV to phonons, so the emission peaks at 4.11 eV. Of that relaxation, 0.40 eV is the correction for the cell's size, mostly for the ions' polarisation beyond it. The motion and its forces are only those within the cell. By the forces that set off that motion, the phonons' mean energy is 72 meV, and so the Huang–Rhys factor is 18. That makes the band 0.71 eV wide at half its height in the cold, and 0.75 eV at 300 K. The two states' parabolas cross 3.3 eV up, which is the classical barrier to capture without light. Any error in HSE06's gap passes into these energies. Stiff modes rule the phonons' mean energy, so the Huang–Rhys factor is a lower bound. The electron is taken from its band's edge, though by this method it first traps itself in this crystal, by 0.95 eV, which would lower the zero-phonon line by as much. In our tests in GaN, this method's emission peaks were 0.15 to 0.9 eV too low.", "By this method a hole also traps itself in the perfect crystal, by 0.34 eV, so no more than the rest of its depth binds it to the defect.", "O₂ is taken as no richer than at 1000 K and 1 bar, and all else is at 0 K. With the Fermi level less than 3.25 eV below the conduction-band bottom its energy is below zero, so it would form until it had pushed the Fermi level back.", "The remaining notes are on the crystal's structure and ground state.", "Without spin–orbit coupling, a wide gap in r²SCAN of an oxide of Bi is typically within about 10% of the measured edge of absorption."]}, "run_times": {"this_property": ["Our DFT code, r²SCAN single point (12 atoms, 4×4×4 k-mesh): 8 s on 4 vCPUs (AMD EPYC).", "Our DFT code, HSE06 single point with band energies (12 atoms, 32 k-points, bands at 2 k-points): 12 s on 16 vCPUs (AMD EPYC).", "Our DFT code, r²SCAN single point with band energies (12 atoms, 5×5×5 k-mesh, bands at 4 k-points): 9 s on 4 vCPUs (Intel Xeon).", "Our DFT code, r²SCAN DFPT Γ-point phonons, permittivity and Born charges with their ground state (12 atoms, 4×4×4 k-mesh, further k-points of its own for the field's response): 21 s on 16 vCPUs (AMD EPYC).", "pydefect, finite-size charge corrections, 14 runs: 1 to 3 s each on 4 vCPUs, summing to 31 s.", "Its runs, timed or not, include those on the perfect crystal, and any on an element, but not those behind its hull of competing phases."]}}